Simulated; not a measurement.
{"formula": "C6H18N16O6", "space_group": "P-1", "property": "Bader charges", "method": {"name": "r²SCAN+rVV10, with Bader's analysis of the density", "program": "our DFT code", "known_error": "In our tests on over 100 crystals, our DFT code's and VASP's mean charges of an element differed by 0.01 e in the median, and by about 0.3 e at most, in perchlorates, where our DFT code's match a calculation with all the electrons."}, "notes": ["Sites are numbered by element in the order of the structure's list, and are given only where an element's atoms differ by 0.05 e or more.", "A Bader charge is not an oxidation state: in a salt it's usually smaller, and in an alloy it also counts how the atoms share the space.", "Our own script averages the atoms' charges, and gives any maximum of the density on a bond between two like atoms of a non-metal or metalloid to those atoms.", "The remaining notes are on the crystal's structure and ground state.", "In a crystal of molecules, the gap in r²SCAN+rVV10 was typically 35 to 45% narrower than by G₀W₀ in our tests."], "caution": "The crystal's structure or ground state is in some doubt; see the notes after the results.", "structure": {"cell": {"a": 4.638, "b": 7.467, "c": 12.629, "alpha": 64.39, "beta": 80.09, "gamma": 84.37}, "sites": [["C", "2i", 0.0884, 0.4766, 0.4543], ["C", "2i", 0.3901, 0.9543, 0.2347], ["C", "2i", 0.4044, 0.3685, 0.36], ["H", "2i", 0.0686, 0.1448, 0.155], ["H", "2i", 0.06, 0.1482, 0.9085], ["H", "2i", 0.1119, 1.015, 0.36], ["H", "2i", 0.2628, 0.2437, 0.7107], ["H", "2i", 0.2282, 0.554, 0.1158], ["H", "2i", 0.2556, 0.5243, 0.0001], ["H", "2i", 0.3354, 0.0753, 0.0619], ["H", "2i", 0.3157, 0.3081, 0.8718], ["H", "2i", 0.4072, 0.8528, 0.4109], ["O", "2i", 0.2178, 0.8557, 0.5919], ["O", "2i", 0.217, 0.6237, 0.0307], ["O", "2i", 0.2702, 0.6943, 0.7782], ["N", "2i", 0.0316, 0.5599, 0.341], ["N", "2i", 0.2381, 0.4903, 0.2797], ["N", "2i", 0.2433, 0.0586, 0.1446], ["N", "2i", 0.2803, 0.1656, 0.8873], ["N", "2i", 0.3227, 0.3522, 0.4706], ["N", "2i", 0.3466, 0.733, 0.6723], ["N", "2i", 0.3018, 0.9466, 0.3423], ["N", "2i", 0.3652, 0.1465, 0.7807]], "relaxed_in": "r²SCAN+rVV10", "starting_structure": "a calculated one from the Materials Cloud three-dimensional crystals database, as copied in the data set Massive Atomic Diversity"}, "values": {"mean_charges_e": {"C": 1.45, "H": 0.5, "O": -0.75, "N": -0.83}, "charges_of_unlike_sites_e": {"C1": 1.05, "C2": 1.85, "C3": 1.44, "H1": 0.49, "H2": 0.42, "H3": 0.5, "H4": 0.51, "H5": 0.61, "H6": 0.58, "H7": 0.5, "H8": 0.4, "H9": 0.5, "O1": -0.51, "O2": -1.22, "O3": -0.51, "N1": -0.68, "N2": -0.69, "N3": -1.32, "N4": -0.71, "N5": -1.23, "N6": 0.3, "N7": -1.34, "N8": -0.95}, "mean_basin_volumes_Å3": {"C": 5.5, "H": 2.8, "O": 16.5, "N": 12.9}}, "ground_state": {"method": "r²SCAN+rVV10", "program": "our DFT code", "energy_above_hull_meV_per_atom": 284, "magnetic_order": "none"}, "notes_on_the_results": {"notes": ["The remaining notes are on the crystal's structure and ground state.", "The crystal's relaxation moved far from the starting structure."]}, "run_times": {"this_property": ["Our DFT code, r²SCAN+rVV10 single point with Bader charges (46 atoms, 120 k-points): 51 s on 16 vCPUs (Intel Xeon)."]}}